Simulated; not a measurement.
{"formula": "C4H6FN3Zn", "space_group": "I-42d", "property": "relaxed structure and formation energy", "method": {"name": "r²SCAN+rVV10", "program": "dft", "known_error": "On molecular and organic crystals with hydrogen in our tests, none with a Hubbard U, it put 14 formation energies 0.1 eV per atom below their measured enthalpies, and made volumes 5% too small, on average. Its competing phases and elements may have used any of our builds. Put on one zero, their energies agreed within 0.13 meV per atom in nine of ten, but about one magnetic run in fifty ended in another state."}, "notes": ["The hull is built from a list of measured and predicted phases of these elements, in the same method. Most of those were relaxed by a learned potential and then loosely by DFT, which in a few left the potential's cell as it was.", "The formation energy leaves out zero-point energy, which matters with so much hydrogen.", "An organic compound can lie far above the hull and still keep, since its bonds change only over high barriers.", "The groups are judged by their atoms' distances, and leave out bonds to metals.", "A label such as C1 counts that element's sites, in the structure's order.", "The formation energy is relative to hcp Zn, graphite, N₂ molecules, H₂ molecules and F₂ molecules.", "Another structure of this formula may hold other molecules, as an isomer does, and then isn't a form of the same compound.", "The gap in r²SCAN+rVV10 is typically 20 to 30% too narrow, by our tests."], "structure": {"cell": {"a": 13.33, "c": 6.452}, "sites": [["Zn", "8d", 0.1924, 0.25, 0.125], ["C", "16e", 0.0103, 0.1543, 0.7933], ["C", "16e", 0.0215, 0.7113, 0.2704], ["N", "8d", 0.0411, 0.25, 0.125], ["N", "16e", 0.1165, 0.7259, 0.2186], ["H", "16e", 0.0265, 0.0764, 0.8344], ["H", "16e", 0.0493, 0.6559, 0.5722], ["H", "16e", 0.0789, 0.1849, 0.7275], ["F", "8d", 0.6849, 0.25, 0.125]], "relaxed_in": "r²SCAN+rVV10", "before_relaxation": {"source": "a measured one from the Crystallography Open Database", "space_group": "I-42d", "cell": {"a": 13.509, "c": 6.42}, "sites": [["Zn", "8d", 0.1919, 0.25, 0.125], ["C", "16e", 0.0086, 0.1526, 0.7941], ["C", "16e", 0.0218, 0.7102, 0.2679], ["N", "8d", 0.0409, 0.25, 0.125], ["N", "16e", 0.1156, 0.7253, 0.219], ["H", "16e", 0.022, 0.0853, 0.8333], ["H", "16e", 0.0439, 0.6538, 0.5568], ["H", "16e", 0.067, 0.1815, 0.7349], ["F", "8d", 0.689, 0.25, 0.125]]}}, "values": {"formation_energy_eV_per_atom": -0.39, "energy_above_hull_meV_per_atom": 111, "cohesive_energy_eV_per_atom": 4.51, "band_gap_eV": 5.17, "gap_is_direct": false, "least_direct_gap_eV": 5.18, "density_g_per_cm3": 2.09, "volume_Å3_per_atom": 9.55, "magnetic_order": "none", "covalent_groups_of_non_metals_per_formula_unit": {"C4H6N3": 1}, "dimensions_of_bonding": 3, "is_polar": false, "nearest_neighbours_Å": {"C–H": 1.09, "C–N": 1.32, "Zn–F": 1.99}, "neighbours": {"Zn": "2 F at 1.99 Å and 3 N (1 at 2.02 and 2 at 2.09 Å) [ZnF₂N₃ square pyramid]", "C1": "3 H at 1.09 Å and 1 C at 1.48 Å", "C2": "2 N at 1.32 and 1.36 Å and 1 C at 1.48 Å", "N1": "2 C at 1.36 Å (104° apart) and 1 Zn at 2.02 Å", "N2": "1 C at 1.32 Å, 1 N at 1.37 Å (C–N–N 107°) and 1 Zn at 2.09 Å", "H1, H2 and H3": "1 C at 1.09 Å", "F": "2 Zn at 1.99 Å (128° apart)"}, "shortest_distances_of_other_pairs_Å": {"Zn–Zn": 3.57}, "lowest_mixture_of_other_formulas": [{"formula": "NH4F", "space_group": "P-43m", "share_of_atoms": 0.3, "formation_energy_eV_per_atom": -0.962, "structure_is_from": "our own calculations"}, {"formula": "ZnCN3H3", "space_group": "Cm", "share_of_atoms": 0.267, "formation_energy_eV_per_atom": -0.291, "structure_is_from": "our own calculations"}, {"formula": "C", "share_of_atoms": 0.233}, {"formula": "Zn(NH2)2", "space_group": "I4_1/acd", "share_of_atoms": 0.117, "formation_energy_eV_per_atom": -0.384, "structure_is_from": "the Materials Project"}, {"formula": "Zn(NH2)F", "space_group": "P2_12_12_1", "share_of_atoms": 0.083, "formation_energy_eV_per_atom": -1.079, "structure_is_from": "our own calculations"}], "energy_above_that_mixture_meV_per_atom": 111}, "measured": ["Measured at an unlisted temperature: a = 13.509 Å and c = 6.420 Å (Zhu et al., Inorganic Chemistry, 2009; COD 4302004). The relaxed volume is 2.1% smaller. In the measured cell, the relaxed fractional coordinates put every atom but H within 0.06 Å of its measured place, and every H within 0.18 Å. A measured place of H is often rough, above all where it was found with X-rays, which hardly see H and put it too near the atom that it is bonded to.", "Measured: volume 9.76 Å³/atom (293 K, diffraction)."], "notes_on_the_results": {"notes": ["DFT reaches this structure both by itself and after a learned potential has taken the relaxation's first steps. No distortion of lower symmetry was looked for, except any that an order of spins or orbitals brings, so the crystal may be unstable against one.", "Through its 3 N and 2 F, Zn shares corners with 2 Zn (Zn–F–Zn 128°). That count leaves out C.", "The NH₄F in the mixture lies 11 meV per atom below a measured form, which is in space group P6_3mc (COD 2107259).", "Another structure of this formula, in space group R-3c, lies 3 meV per atom above the crystal, which counts as a tie, and its volume is about 14% larger.", "The relaxed crystal is itself among the listed phases, and the Materials Project or the COD lists a sample in its space group.", "No moments survive from a start with parallel spins.", "The band gap is indirect, from a point near k = (0.83, 0, 0.07) to Γ. The least direct gap lies at Γ. Here k is in the reciprocal axes of the conventional cell."]}, "run_times": {"relaxation_and_ground_state": ["The learned potential PET-MAD, first guess at the structure, which DFT may not use (60 atoms): 22 s on 4 vCPUs (AMD EPYC).", "r²SCAN+rVV10 single point, 3 runs (60 atoms): from 20 s (24 k-points, spin-polarised) to 45 s (81 k-points) on 16 vCPUs (AMD EPYC), summing to 87 s.", "r²SCAN+rVV10 relaxation, 2 runs (60 atoms): 27 s (24 k-points, 8 steps) and 27 s (3×3×3 k-mesh, 9 steps) on 16 vCPUs (AMD EPYC).", "r²SCAN+rVV10 single point with band energies, 2 runs (60 atoms, 24 k-points): 23 s (bands at 19 k-points) and 30 s (bands at 35 k-points) on 16 vCPUs (AMD EPYC).", "Together these used 53 vCPU-minutes."]}}